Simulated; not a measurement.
{"formula": "GeO2", "space_group": "P3_121", "property": "point defect", "of": {"defect": "interstitial Ge"}, "method": {"name": "HSE06 supercell at one k-point, with the atoms relaxed from where r²SCAN left them after a search in PBEsol, and corrected for its size, with r²SCAN's changes of energy in a larger supercell of 162 atoms", "program": "VASP 6.6.1, with our DFT code for the band gap and the permittivities, and pydefect 0.10.1 for the correction", "known_error": "This sort of defect wasn't checked systematically, but donors' levels deeper than 0.1 eV were 0.3 eV from measured ones on average, and anion vacancies' 0.5 eV; those tests had no larger supercell and no relaxation in the hybrid."}, "notes": ["Charges from +4 to 0 were calculated, in a supercell of 72 atoms whose images lie 10.0 Å apart. There, at one mean-value k-point, away from Γ, VASP relaxed 31 defect structures with PBEsol, and then, with r²SCAN, the best at each charge that the defect held. A relaxation stops, often at its first step in the second functional, once it is predicted to gain under 4 meV more in the first or 8 meV in the second, and that gain is counted. One that runs out of steps may have up to 50 meV left. The size correction (after Kumagai and Oba) uses a static permittivity of 5.9 to 6.0 by axis.", "Each charge's spin was chosen in PBEsol, at a k-point that splits degenerate levels, so a higher one may be the true one. Only the nearest neighbours are listed, so longer bonds may be left out.", "The remaining notes are on the crystal's structure and ground state.", "A real form can lie above another if it is made at high pressure or temperature. DFT can also misrank two forms, as r²SCAN puts rutile above anatase, and hcp Co above bcc.", "The gap in r²SCAN is typically 20 to 30% too narrow, by our tests."], "caution": "Some of these results are doubtful; see the notes after them.", "structure": {"cell": {"a": 4.988, "c": 5.676}, "sites": [["Ge", "3a", 0.4511, 0, "1/3"], ["O", "6c", 0.093, 0.6969, 0.4233]], "relaxed_in": "r²SCAN", "starting_structure": "a measured one from the Crystallography Open Database"}, "values": {"host_band_gap_eV": 5.59, "stable_charges": [4, 2, 0], "further_charges_may_be_stable": true, "transition_levels": [{"charges": "+4/+2", "above_valence_band_eV": 1.4, "below_conduction_band_eV": 4.19}, {"charges": "+2/0", "above_valence_band_eV": 3.87, "below_conduction_band_eV": 1.72}]}, "ground_state": {"method": "r²SCAN", "program": "our DFT code", "energy_above_hull_meV_per_atom": 58, "magnetic_order": "none"}, "notes_on_the_results": {"notes": ["VASP then relaxed the perfect cell and five of the defect's structures in HSE06, on the same lattice. The perfect cell's atoms moved by up to 0.02 Å, which gained 0.11 eV, and the defect's structures were given the same moves beforehand. The valence-band top is the perfect cell's highest level, moved by r²SCAN's step from its k-point to the true top. The gap of 5.59 eV is HSE06's by our DFT code on r²SCAN's structure, plus the 0.13 eV by which relaxing widened it at the cell's k-point.", "With r²SCAN, VASP also relaxed the states that are stable or nearly so in a larger supercell, of 162 atoms whose images lie 14.3 Å apart, and corrected them likewise. That changed their energies by +0.23 eV at +4, +0.10 eV at +3, −0.04 eV at +2, −0.04 eV at +1 and −0.19 eV at 0. HSE06 wasn't run in that cell, and its energies at those charges are given the same changes. A still larger cell might move a level by up to as much again, either way.", "As the Fermi level rises through the gap, the defect's charge goes from +4 to +2, then 0. (+4/+2) lies 1.40 eV above the valence-band top and 4.19 eV below the conduction-band bottom. It takes more than one electron at once (negative U), and there the charge +3 lies 0.36 eV higher. (+2/0) lies 3.87 eV above the valence-band top and 1.72 eV below the conduction-band bottom. It takes more than one electron at once (negative U), and there the charge +1 lies 0.97 eV higher. No negative state was found to be stable in the gap.", "Counting from the valence-band top, the study from r²SCAN's energies, in HSE06's gap of 5.46 eV on r²SCAN's structure, has (+4/+2) at 1.37 eV; (+2/0) at 3.77 eV.", "At a charge of +2, it has 6 O at 2.24 to 2.49 Å. At a charge of 0, it has 1 O at 1.85 Å, and one O atom has moved 1.5 Å off its site. At a charge of +4, it has 5 O at 1.81 to 1.93 Å, and one Ge atom has moved 1.7 Å off its site.", "The defect's own relaxation in HSE06 gained 0.06 eV at +4, 0.04 eV at +3, 0.01 eV at +2, 0.01 eV at +1 and 0.04 eV at 0.", "The following capture's numbers are only for information, and aren't settled, since one of its two states isn't counted as stable. At a charge of +4 the defect can capture an electron from the conduction-band bottom, which frees 3.83 eV. The atoms then move, by 7.3 amu^½ Å in mass-weighted distance, and give 1.34 eV to phonons, so the emission peaks at 2.49 eV. Of that relaxation, 0.32 eV is the correction for the cell's size, mostly for the ions' polarisation beyond it. The motion and its forces are only those within the cell. By the forces that set off that motion, the phonons' mean energy is 33 meV, and so the Huang–Rhys factor is 41. That makes the band 0.49 eV wide at half its height in the cold, and 0.66 eV at 300 K. The two states' parabolas cross 1.2 eV up, which is the classical barrier to capture without light. Any error in HSE06's gap passes into these energies. This capture is at the level (+4/+3), 1.76 eV above the valence-band top and 3.83 eV below the conduction-band bottom. That isn't among the levels above, since the state at a charge of +3 misses being stable by 0.36 eV where it comes nearest. In that state, with one unpaired electron and 47% of the atoms' spin on one Ge, it has 5 O at 1.79 to 2.18 Å, and one Ge atom has moved 1.6 Å away from it.", "No run was made at a negative charge, since the search stops where PBEsol shows no level of the defect's own for more electrons, so such a state isn't ruled out.", "HSE06 often makes so wide a gap too narrow, by a few tenths of an eV or, in the widest, by over 2 eV, so levels may lie further from one edge or both than is given, and one just inside the true gap may be missed.", "The remaining notes are on the crystal's structure and ground state.", "The crystal lies 58 meV per atom above another structure of this formula, one from the Materials Project in space group P4_2/mnm."]}, "run_times": {"this_property": ["Our DFT code, r²SCAN single point (9 atoms, 100 k-points): 4 s on 4 vCPUs (AMD EPYC).", "Our DFT code, HSE06 single point with band energies (9 atoms, 4×4×4 k-mesh, bands at 3 k-points): 20 s on 16 vCPUs (AMD EPYC).", "Our DFT code, r²SCAN single point with band energies (9 atoms, 144 k-points, bands at 4 k-points): 5 s on 4 vCPUs (AMD EPYC).", "Our DFT code, r²SCAN DFPT Γ-point phonons, permittivity and Born charges with their ground state (9 atoms, 100 k-points, 100-point k-mesh for the density and further k-points of its own for the field's response): 9 s on 16 vCPUs (AMD EPYC).", "pydefect, finite-size charge corrections, 36 runs: 2 to 4 s each on 4 vCPUs, summing to 91 s.", "Its runs, timed or not, include those on the perfect crystal, and the semilocal search for the defect's structures."]}}